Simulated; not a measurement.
{"formula": "TiVSe4", "space_group": "C2/m", "property": "magnetocrystalline anisotropy and orbital moments", "method": {"name": "r²SCAN with spin–orbit coupling, in the projected form, by second variation, summed by tetrahedra", "program": "dft", "known_error": "On 20 ferromagnetic metals in our tests, given their measured structures and orders, it had the measured easy direction for 16 and the anisotropy constant within a factor of two for 10, but another order can reverse its sign. r²SCAN has no unique form for spins that can tilt. On 60 random magnets with small cells, in the DFT code but with smearing, older PAW data and coarser k-meshes, the spin–orbit part in its multicollinear form, which we trust less, differed from the projected form's by a median of 21%, and had the other sign for 6. In the projected form, second variation came within 10% of self-consistent runs for 56 of the 58 of those that had both."}, "notes": ["The anisotropy is for 0 K, and includes the dipolar energy. We haven't tested the orbital moments against measurements.", "An element's sites are numbered as they come in the structure.", "The remaining notes are on the crystal's structure and ground state.", "Without a U, r²SCAN+rVV10 can turn an insulating sulfide or selenide with moments into a metal, as r²SCAN did GaV₄S₈ in our tests, though most such metals had no gap in HSE06 either.", "r²SCAN+rVV10 can give a metal moments that are too large, or that the real one lacks, and can choose the wrong order."], "caution": "Some of these results are doubtful; see the notes after them.", "structure": {"cell": {"a": 13.585, "b": 3.466, "c": 6.025, "beta": 116.16}, "sites": [["Ti", "2a", 0, 0, 0], ["V", "2d", 0, 0.5, 0.5], ["Se", "4i", 0.1249, 0, 0.462], ["Se", "4i", 0.3734, 0, 0.0411]], "relaxed_in": "r²SCAN+rVV10", "starting_structure": "a calculated one from the Alexandria database"}, "values": {"anisotropy_constant_MJ_per_m3": 0.099, "anisotropy_energy_meV_per_magnetic_atom": 0.079, "easy_axis": "[0.46 0 1]", "hard_axis": "b", "direction_is_clear_of_the_k_point_error": false, "spin_magnetisation_T": 0.11, "orbital_moments_μB": {"spins along [0.46 0 1]": {"Ti": -0.002, "V": -0.03, "Se1": 0.003, "Se2": 0.003}, "spins along [−0.40 0 1]": {"Ti": 0.002, "V": -0.023, "Se1": 0.007, "Se2": 0.003}}}, "ground_state": {"method": "r²SCAN+rVV10", "program": "dft", "energy_above_hull_meV_per_atom": 12, "magnetic_order": "ferromagnetic", "kind_of_order_is_decided_in_this_method": false}, "notes_on_the_results": {"notes": ["Spin–orbit coupling is added to the collinear state by second variation. In r²SCAN the spin moments within atomic spheres are Ti 0.09, V 1.31, Se1 −0.11, Se2 −0.07 μB.", "The easiest direction comes out as [0.46 0 1]. Spins along [−0.40 0 1] cost 0.079 meV per magnetic atom more, and along b, the hardest, 0.176. The barrier between the first two is K = 0.099 MJ/m³, to within about 0.144 from the k-points and how they are summed. K is too near its error, so which direction is easier isn't settled.", "In meV per magnetic atom, the energy along [−0.40 0 1] less that along [0.46 0 1] is made of +0.045 from spin–orbit coupling in second variation with smearing, +0.035 from removing the smearing and −0.001 from the dipolar fields between the atoms (without a sample's shape). Half the change in each element's spin–orbit energy is Ti +0.005, V +0.041, Se −0.007. That splits what two elements cause together equally between them, and would add up to the first part if second order were exact. The shares leave out what removing the smearing adds, so they are at best a rough guide to which element causes the anisotropy.", "Orbital moments are means over a site's atoms, projected on orthogonalised (Löwdin) atomic orbitals, in second variation, and positive where parallel to the atom's spin.", "The anisotropy field 2|K|/M would be 2.33 T and the hardness 3.30, but no field, magnetic hardness or energy product is given as a value, since K's sign isn't settled.", "The dipolar part is summed over the spin density of the run without spin–orbit coupling. It leaves out each atom's field on itself, taking an atom to be all the points that lie nearest to it.", "In its projected form, r²SCAN sees the spin density only along the direction that is being tested, so a tilt of the spins away from that direction has no exchange field.", "The finest k-mesh has 8,748 points. The directions' energies are summed on it by tetrahedra, which have no smearing but converge more slowly with the k-mesh. The density, the spin and orbital moments and the elements' shares have a Gaussian smearing of 0.1 eV. The PAW data and the cutoff, of 495 eV, are the defaults of the DFT code.", "The remaining notes are on the crystal's structure and ground state.", "The magnetic order is undecided, since the lowest states are too close to rank with confidence."]}, "run_times": {"this_property": ["r²SCAN single point (6 atoms, 324 k-points, spin-polarised): 16 s on 4 vCPUs (Intel Xeon).", "NumPy and SciPy, dipolar sum over the spin density: 2 s on 4 vCPUs (Intel Xeon).", "r²SCAN single point with force-theorem magnetic anisotropy, continued from the converged state, 2 runs (6 atoms, 324 k-points, spin-polarised): 2.7 min (2,592-point k-mesh for the non-self-consistent bands) and 7.5 min (8,748-point k-mesh for the non-self-consistent bands) on 4 vCPUs (Intel Xeon).", "Together these used 42 vCPU-minutes."]}}